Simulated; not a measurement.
{"formula": "MgTiRhZn", "space_group": "P4mm", "property": "electric field gradients and quadrupole couplings", "method": {"name": "r²SCAN", "program": "dft", "known_error": "In our tests on 74 crystals, 83 quadrupole couplings of various elements lay typically 10% from the measured ones, and within 25% four times in five, though small ones can be far off."}, "notes": ["The gradients are for atoms at rest. Vzz is the tensor's principal value of largest size. A coupling is the size of eQVzz/h, for the isotope's tabulated quadrupole moment Q (Stone, IAEA, INDC(NDS)-0833, 2021)."], "caution": "Some of these results are doubtful; see the notes after them.", "structure": {"cell": {"a": 3.119, "c": 6.469}, "sites": [["Mg", "1a", 0, 0, 0], ["Ti", "1a", 0, 0, 0.4773], ["Rh", "1b", 0.5, 0.5, 0.2772], ["Zn", "1b", 0.5, 0.5, 0.7265]], "relaxed_in": "r²SCAN", "starting_structure": "a calculated one from the Alexandria database"}, "values": {"sites": {"Mg": {"Vzz_1e21_V_per_m2": -0.78, "asymmetry": 0.0, "isotope": "25Mg", "quadrupole_coupling_size_MHz": 3.75, "highest_NQR_line_MHz": 1.13}, "Ti": {"Vzz_1e21_V_per_m2": 1.58, "asymmetry": 0.0, "isotope": "49Ti", "quadrupole_coupling_size_MHz": 9.43, "highest_NQR_line_MHz": 2.02}, "Rh": {"Vzz_1e21_V_per_m2": -7.38, "asymmetry": 0.0}, "Zn": {"Vzz_1e21_V_per_m2": 1.68, "asymmetry": 0.0, "Vzz_axis": "along c (towards a neighbouring Rh)", "isotope": "67Zn", "quadrupole_coupling_size_MHz": 4.95, "highest_NQR_line_MHz": 1.49}}}, "ground_state": {"method": "r²SCAN", "program": "dft", "energy_above_hull_meV_per_atom": 26, "magnetic_order": "none"}, "notes_on_the_results": {"notes": ["At Mg, Ti and Rh, a coarser mesh of k-points may change the gradient by up to a quarter, or by 0.04 × 10²¹ V/m² where it is small."]}, "run_times": {"this_property": ["r²SCAN single point with electric field gradients (4 atoms, 15,000 k-points): 19 s on 16 vCPUs (AMD EPYC).", "r²SCAN single point with electric field gradients (4 atoms, 6,084 k-points): 23 s on 4 vCPUs (AMD EPYC).", "Together these used 6.6 vCPU-minutes."]}}